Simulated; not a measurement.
{"formula": "BaMnF4", "space_group": "I4/mcm", "property": "orbital make-up of the electronic states", "method": {"name": "r²SCAN+U (U = 1.7 eV on Mn), with Löwdin's projections of the states", "program": "our DFT code", "known_error": "In our tests on eleven compounds of Cr to Ni, VASP's U, which acts on other orbitals than our DFT code's, gave the d states 1 to 9 points more of the valence edge, in one made the lowest empty state another band's, and moved the d states' centre up by up to 0.4 eV and the anion's p down by up to 0.6 in the five where those were compared, while another choice of orbitals often changes a share by 10 to 60% of itself."}, "notes": ["Our DFT code projects the states on free atoms' orbitals, made orthogonal by Löwdin's method, and our own script averages over energy, so counts and shares are approximate.", "A shell's centre is the mean energy of the middle 80% of its filled states, over all its element's atoms, and its marks are the means around their 10% and 90% points. Its count includes its share of the bonds, so a formally empty shell has one too.", "What a shell has below the lowest energy that is counted, as in the 2s bands of N, O and F, is left out, so its count can be short.", "Energies are from the valence-band top, and states are counted down to −12 eV, or −17 for Ba 5p. A shell may have gaps between its marks, so its centre is a mean and needn't be a level. Weight in a distant band can pull a mark far out, and the centre too.", "The U lowers the filled states of the shell that it acts on and raises the empty ones, so these figures depend on its size.", "The shares of the highest filled and the lowest empty state are means over any states that are degenerate with them. Those within 0.3 eV can differ, since a flatter band nearby can outweigh that state.", "The empty d shell of Ba is projected on for the shares, and not for the counts.", "The d shell of Ba is wide enough to take in part of the neighbours' states, so its weight in the filled states can be too high.", "These states are calculated without spin–orbit coupling, which would split Ba 5p.", "The remaining notes are on the crystal's structure and ground state.", "In our tests on five chlorides and bromides, the gap in r²SCAN with a U was up to 1.5 eV too narrow. We have tested no fluoride, whose gap may be several eV too narrow.", "r²SCAN+U can choose the wrong magnetic order, or give one to a crystal that really has none."], "caution": "Some of these results are doubtful; see the notes after them.", "structure": {"cell": {"a": 5.91, "c": 11.589}, "sites": [["Ba", "4a", 0, 0, 0.25], ["Mn", "4d", 0, 0.5, 0], ["F", "16l", 0.182, 0.682, 0.1184]], "relaxed_in": "r²SCAN+U (U = 1.7 eV on Mn)", "starting_structure": "a calculated one from the Open Quantum Materials Database"}, "values": {"filled_shells": {"Ba 5p": {"electrons_per_atom": 5.9, "centre_eV": -10.89, "lower_mark_eV": -11.0, "upper_mark_eV": -9.1}, "Mn 3d": {"electrons_per_atom": 5.1, "centre_eV": -2.5, "lower_mark_eV": -5.0, "upper_mark_eV": -0.6}, "F 2p": {"electrons_per_atom": 5.8, "centre_eV": -3.97, "lower_mark_eV": -5.1, "upper_mark_eV": -2.9}}, "shares_within_0.3_eV_of_the_valence_band_top_percent": {"Mn 3d": 63, "F 2p": 33, "Ba 5d": 1, "the rest": 3}, "shares_within_0.3_eV_of_the_conduction_band_bottom_percent": {"Mn 3d": 17, "F 2p": 3, "Ba 5d": 2, "the rest": 78}, "shares_of_the_highest_filled_state_percent": {"Mn 3d": 63, "F 2p": 35, "the rest": 2}, "shares_of_the_lowest_empty_state_percent": {"Mn 3d": 14, "F 2p": 2, "Ba 5d": 1, "the rest": 83}}, "ground_state": {"method": "r²SCAN+U", "program": "our DFT code", "energy_above_hull_meV_per_atom": 81, "magnetic_order": "antiferromagnetic"}, "notes_on_the_results": {"notes": ["The highest energy at which Ba 5p holds most of the states is −10.57 eV, and the next band begins 4.75 eV above that.", "The rest of the states lies in shells that aren't named, such as most elements' outer s, or in no orbital, as between the atoms. At the conduction-band bottom it is so large that the named shells are a poor description. Most metals' empty p shells aren't projected on, so their neighbours' counts and shares take in part of that weight.", "The remaining notes are on the crystal's structure and ground state.", "The crystal lies 81 meV per atom above another structure of this formula, a measured one (COD 2104461) in space group Cmc2_1."]}, "run_times": {"this_property": ["Our DFT code, r²SCAN+U single point with density of states, 2 runs (12 atoms, 5×5×5 k-mesh, 11×11×11 k-mesh for the density of states, spin-polarised): 25 to 77 s each on 16 vCPUs.", "Of these, the runs added for the analysis of the shells (methods run: r²SCAN+U) used 21 vCPU-minutes.", "Of these, the runs added for the analysis of the band edges (methods run: r²SCAN+U) used 6.7 vCPU-minutes.", "A calculation may also rest on runs that weren't added for it."]}}